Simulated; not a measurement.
{"material": "amorphous Hf₆₄Al₃₆ oxide", "family": "amorphous high-κ oxides", "design": {"base": "Al", "second": "Hf", "second_percent": 64, "third": null, "third_percent": 0, "fourth": null, "fourth_percent": 0, "nitrogen": 0}, "nominal_atomic_percent": {"Al": 12.77, "Hf": 22.7, "O": 64.54}, "method": "The learned potential PET-MAD-S 1.6 cooled 6 melts of about 100 atoms (starting temperature 4200 to 4500 K) at 91 to 98 K/ps, with its pressure corrected to DFT's, to 45% of their starting temperature, and then to 300 K in a few ps. r²SCAN+rVV10 then relaxed each glass's atoms and volume at 0 K. Springs kept the hot anions from pairing. So fast a quench leaves more disorder than a real glass has, and the composition may really crystallise or unmix. VASP then calculated the cells in r²SCAN+rVV10 at one k-point, without spin. A cell counts as relaxed if no force is over 0.15 eV/Å. A learned potential proposes how the ions follow a strain or a field, and directions in which it slides are pinned. That can leave one cell's modulus a fifth too high. The moduli are Voigt's averages, an upper bound. Neighbours are counted within 1.32 times the cation's usual distance to its three nearest anions, and their means are over the cations. The mean bond length averages each kind of bond's median. The formation energy is from the elements' crystals and molecules, whose runs had their own cutoff and k-meshes, with no correction. The electrons' responses are plain r²SCAN's. The spectrum is of independent electrons on a finer mesh, with the empty bands raised by HSE06's shift. Tauc's line is fitted where α is 30,000 to 200,000 per cm, and no gap is given where it ends well below the cells' lowest transitions. The index is at 633 nm, from ε∞ in a finite field, with that spectrum's dispersion.", "check_against_measurements": {"summary": "Against measurements on dense films and bulk glasses of oxides and oxynitrides, this method's mean error, and its root-mean-square error in a change, were: density 1% low and 5% (45 cases); Young's modulus 18% low and 21% (29 cases); index 1% high and 3% (34 cases); dielectric constant κ 3% low and 37% (76 cases); Tauc gap 13% low and 23% (31 cases, and 1 with no value). Over amorphous materials of all sorts, they were 1% high and 2% for 50 bond lengths, and 1% high and 13% for 53 coordination numbers. No formation energy or thermal conductivity was compared.", "properties": {"density": {"bar": "met", "least_change_taken_as_resolved": "12%"}, "Young's modulus": {"bar": "missed, with an error in a change of 21% (23% among films), against a bar of 11% and 64% for predicting no change", "least_change_taken_as_resolved": "26%"}, "refractive index": {"bar": "missed, with an error in a change of 4.1% among films, against a bar of 3.5% and 19% for predicting no change", "least_change_taken_as_resolved": "7%"}, "dielectric constant κ": {"bar": "missed, with an error in a change of 37% (45% among films), against a bar of 15% and 90% for predicting no change", "least_change_taken_as_resolved": "57%"}, "Tauc gap": {"bar": "missed, with an error in a change of 23%, against a bar of 9% and 39% for predicting no change", "least_change_taken_as_resolved": "26%"}, "mean bond length": {"bar": "missed, with an error in a change of 2.7% among films, against a bar of 2% and 22% for predicting no change", "least_change_taken_as_resolved": "4%"}, "mean coordination number": {"bar": "missed, with an error in a change of 13% (15% among films), against a bar of 10% and 69% for predicting no change", "least_change_taken_as_resolved": "17%"}}}, "density_g_per_cm3": {"mean": 7.642, "standard_error": 0.029, "cells": 6}, "youngs_modulus_gpa": {"mean": 147.566, "standard_error": 3.207, "cells": 6}, "refractive_index": {"mean": 1.97, "standard_error": 0.003, "cells": 4}, "static_dielectric_constant": {"mean": 16.408, "standard_error": 0.671, "cells": 4}, "tauc_gap_ev": {"mean": 5.596, "standard_error": 0.013, "cells": 4}, "mean_coordination": {"mean": 5.689, "standard_error": 0.016, "cells": 6}, "mean_bond_length_angstrom": {"mean": 2.023, "standard_error": 0.004, "cells": 6}, "formation_energy_ev_per_atom": {"mean": -3.551, "standard_error": 0.007, "cells": 6}, "reuss_lower_bound_on_youngs_modulus_gpa": 134.232, "neighbours": {"Al": {"O": {"number": 4.539, "median_distance_angstrom": 1.8}}, "Hf": {"O": {"number": 6.331, "median_distance_angstrom": 2.112}}, "O": {"Al": {"number": 0.894, "median_distance_angstrom": 1.8}, "Hf": {"number": 2.231, "median_distance_angstrom": 2.112}}}, "spectrum": {"note": "Near and below the gap it includes the defect states that so fast a quench leaves.", "photon_energy_ev": [4.6, 5.1, 5.6, 6.1, 6.6, 7.1, 7.6, 8.1, 8.6], "epsilon_2": [0.0, 0.0, 0.036, 0.302, 1.02, 2.201, 3.334, 4.054, 4.414]}, "notes_on_the_results": {"remarks": ["HSE06's highest filled and lowest empty levels at Γ, which may be a defect's, lie 5.30, 5.41, 5.66, 5.51 eV apart in the cells. It puts the six levels on each side of the gap 1.14 eV further apart, on average, than r²SCAN does.", "Tauc's line is fitted to the cells' mean r²SCAN spectrum of independent electrons, raised by that much, where α is 30,000 to 200,000 cm⁻¹. α first reaches 10,000 cm⁻¹ at 5.80 eV and 100,000 cm⁻¹ at 6.50 eV.", "The cells' own indices are 1.962, 1.977, 1.970, 1.973, and those cells' mean density is 7.638 g/cm³."]}, "run_times": ["melt and quench on the learned potential PET-MAD-S 1.6, 6 runs (96 to 104 atoms): 3,373 to 3,731 s each on 4 vCPUs (Intel Xeon).", "r²SCAN+rVV10 relaxation in VASP, 6 runs (96 to 104 atoms): 254 to 562 s each on 16 vCPUs (AMD EPYC, Intel Xeon).", "r²SCAN response to a field in VASP, 4 runs (96 to 104 atoms): 673 to 1,293 s each on 16 vCPUs (AMD EPYC, Intel Xeon).", "r²SCAN+rVV10 force constants in VASP, 4 runs (96 to 104 atoms): 468 to 662 s each on 16 vCPUs (AMD EPYC).", "r²SCAN+rVV10 elastic constants in VASP, 6 runs (96 to 104 atoms): 765 to 1,369 s each on 16 vCPUs (AMD EPYC, Intel Xeon).", "HSE06 levels in VASP, 4 runs (96 to 104 atoms): 140 to 217 s each on 16 vCPUs (AMD EPYC, Intel Xeon).", "r²SCAN optical spectrum in VASP, 4 runs (96 to 104 atoms): 490 to 588 s each on 16 vCPUs (AMD EPYC, Intel Xeon)."]}